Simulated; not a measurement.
{"formula": "LaAuZn3", "space_group": "Cmcm", "property": "surface energy and work function", "of": {"face": "(1 0 1)", "termination": "Zn, with LaAuZn at 0.16 Å beneath it as cut"}, "method": {"name": "r²SCAN on a slab", "program": "dft", "known_error": "In our r²SCAN tests, work functions were 0.2 eV too low on average and up to 0.7 (37 faces of 16 crystals), and five elements' mean surface energies within 21% of measurement; compounds' are untested."}, "notes": ["The surface stress is rough: in our test on one face of a metal, it went from 0.8 to 1.9 N/m with the mesh and the thickness.", "The cut breaks 17.4 La–Zn (3.25 to 3.47 Å), 10.9 Zn–Zn (2.53 to 2.99 Å), 8.7 La–Au (3.24 to 3.58 Å) and 4.4 Au–Zn (2.63 Å) bonds per nm², for the two new faces together.", "The slab is bare and stoichiometric. A learned potential (PET-OMat) chose its cut and starting positions, from which r²SCAN relaxed it. A reconstruction may have been missed, and no other thickness was tried.", "The values leave out spin–orbit coupling."], "structure": {"cell": {"a": 6.354, "b": 10.518, "c": 5.97}, "sites": [["La", "4c", 0, 0.2682, 0.25], ["Au", "4c", 0, 0.6113, 0.25], ["Zn", "4c", 0, 0.8543, 0.25], ["Zn", "8e", 0.2125, 0, 0]], "relaxed_in": "r²SCAN", "starting_structure": "a calculated one from the Alexandria database", "slab": {"atoms": 50, "thickness_A": 10.9, "surface_cell": {"a": 8.72, "b": 10.52, "gamma": 90.0}}}, "values": {"surface_energy_J_per_m2": 1.15, "work_function_eV": 3.71, "tensile_surface_stress_averaged_over_directions_N_per_m": 0.3, "outer_atoms_move_out_from_slab_middle_A": {"Zn": -0.12}}, "ground_state": {"method": "r²SCAN", "program": "dft", "energy_above_hull_meV_per_atom": 11, "magnetic_order": "none"}, "run_times": {"this_property": ["The learned potential PET-OMat, first guess at the structure, which DFT may not use (10 atoms): 7 s on 4 vCPUs (Intel Xeon).", "The learned potential PET-OMat, screening and relaxations of candidate slabs, 3 runs (at most 112 atoms): from 64 s (1 face) to 3.9 min (13 faces) on 16 vCPUs (AMD EPYC), summing to 6.1 min.", "r²SCAN relaxation in a fixed cell, 5 runs (cell with vacuum): from 39 s (30 atoms, 42 k-points, 4 steps) to 3.0 min (60 atoms, 24 k-points, 6 steps) on 16 vCPUs, summing to 7.1 min.", "r²SCAN single point, 9 runs: from 7 s (10 atoms, 891 k-points) to 3.4 min (60 atoms, 54 k-points, cell with vacuum) on 16 vCPUs, summing to 11 min.", "Together these used 6.4 vCPU-hours.", "These runs were for 5 cuts of its faces together."]}}